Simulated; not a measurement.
{"formula": "Ba3Sr4Sn4", "space_group": "Immm", "property": "orbital make-up of the electronic states", "method": {"name": "r²SCAN, with Löwdin's projections of the states", "program": "our DFT code", "known_error": "In our tests on 61 crystals, our DFT code and VASP agreed within 0.05 eV on a centre and 1 point on a share nine times in ten, but another choice of orbitals often changes a share by 10 to 60% of itself, and typically moves a centre by 0.1 eV, or by 0.3 for an early metal's d and 0.7 for a metal's p."}, "notes": ["Our DFT code projects the states on free atoms' orbitals, made orthogonal by Löwdin's method, and our own script averages over energy, so counts and shares are approximate.", "A shell's centre is the mean energy of the middle 80% of its filled states, over all its element's atoms, and its marks are the means around their 10% and 90% points. Its count includes its share of the bonds, so a formally empty shell has one too.", "Energies are from the valence-band top, and states are counted down to −17 eV. A shell may have gaps between its marks, so its centre is a mean and needn't be a level. Weight in a distant band can pull a mark far out, and the centre too.", "The shares of the highest filled and the lowest empty state are means over any states that are degenerate with them. Those within 0.3 eV can differ, since a flatter band nearby can outweigh that state.", "The rest of the states lies in shells that aren't named, such as most elements' outer s, or in no orbital, as between the atoms. Most metals' empty p shells aren't projected on, so their neighbours' counts and shares take in part of that weight.", "The empty d shells of Ba and Sr are projected on for the shares, and not for the counts.", "The d shells of Ba and Sr are wide enough to take in part of the neighbours' states, so their weight in the filled states can be too high.", "These states are calculated without spin–orbit coupling, which would split Ba 5p and Sn 5p."], "caution": "The crystal's structure or ground state is in some doubt; see the notes after the results.", "values": {"filled_shells": {"Ba 5p": {"electrons_per_atom": 6.0, "centre_eV": -14.36, "lower_mark_eV": -14.5, "upper_mark_eV": -14.2}, "Sn 5s": {"electrons_per_atom": 1.7, "centre_eV": -6.55, "lower_mark_eV": -7.4, "upper_mark_eV": -5.2}, "Sn 5p": {"electrons_per_atom": 4.2, "centre_eV": -1.13, "lower_mark_eV": -2.1, "upper_mark_eV": -0.4}}, "shares_within_0.3_eV_of_the_valence_band_top_percent": {"Sn 5p": 59, "Ba 5d": 18, "Sr 4d": 16, "the rest": 6}, "shares_within_0.3_eV_of_the_conduction_band_bottom_percent": {"Ba 5d": 42, "Sr 4d": 25, "Sn 5p": 18, "Sn 5s": 4, "the rest": 11}, "shares_of_the_highest_filled_state_percent": {"Sn 5p": 66, "Ba 5d": 15, "Sr 4d": 15, "the rest": 4}, "shares_of_the_lowest_empty_state_percent": {"Ba 5d": 46, "Sr 4d": 35, "the rest": 18}}, "structure": {"cell": {"a": 5.522, "b": 8.72, "c": 18.664}, "sites": [["Ba", "2a", 0, 0, 0], ["Ba", "4j", 0.5, 0, 0.3961], ["Sr", "8l", 0, 0.2856, 0.3262], ["Sn", "4h", 0, 0.1749, 0.5], ["Sn", "4i", 0, 0, 0.2065]], "relaxed_in": "r²SCAN", "starting_structure": "a calculated one from the Alexandria database"}, "ground_state": {"method": "r²SCAN", "program": "our DFT code", "energy_above_hull_meV_per_atom": 47, "magnetic_order": "none"}, "notes_on_the_results": {"notes": ["The highest energy at which Ba 5p holds most of the states is −14.16 eV, and the next band begins 6.55 eV above that.", "The remaining notes are on the crystal's structure and ground state.", "In r²SCAN, a gap as narrow as this crystal's is often half the real one, or less."]}, "run_times": {"this_property": ["Our DFT code, r²SCAN single point with density of states, 2 runs (11 atoms, 6×6×6 k-mesh, 11×11×11 k-mesh for the density of states): 59 to 73 s each on 16 vCPUs (AMD EPYC).", "Of these, the runs added for the analysis of the shells (methods run: r²SCAN) used 16 vCPU-minutes.", "Of these, the runs added for the analysis of the band edges (methods run: r²SCAN) used 19 vCPU-minutes.", "A calculation may also rest on runs that weren't added for it."]}}